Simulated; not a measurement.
{"formula": "ZnIn2SnSb4", "space_group": "I-42m", "property": "relaxed structure and formation energy", "method": {"name": "r²SCAN+rVV10", "program": "dft", "known_error": "On compounds with a large volume per atom in our tests, it missed measured formation enthalpies by 0.06 eV per atom and volumes by 1.7% on average."}, "notes": ["A learned potential took the relaxation's first steps, and DFT finished it. No distortion of lower symmetry was looked for, except any that an order of spins or orbitals brings, so the crystal may be unstable against one.", "The values with spin–orbit coupling rest on a further run, with no atom moved. All the others leave it out.", "The hull is built from a list of measured and predicted phases of these elements, in the same method. Most of those were relaxed by a learned potential and then loosely by DFT, which in a few left the potential's cell as it was.", "Our list of phases has no other structure of this formula, so none was compared.", "With spin–orbit coupling a gap in r²SCAN+rVV10 is usually too narrow, so it needn't be nearer the real one than the gap without."], "caution": "Some of these results are doubtful; see the notes after them.", "values": {"formation_energy_eV_per_atom": -0.137, "energy_above_hull_meV_per_atom": 5, "cohesive_energy_eV_per_atom": 2.84, "band_gap_eV": 0.11, "gap_is_direct": true, "least_direct_gap_eV": 0.11, "density_g_per_cm3": 5.69, "volume_Å3_per_atom": 32.86, "magnetic_order": "none", "formation_energy_with_spin_orbit_eV_per_atom": -0.138, "band_gap_with_spin_orbit_eV": 0.0, "dimensions_of_bonding": 3, "is_polar": false, "nearest_neighbours_Å": {"Zn–Sb": 2.64, "In–Sb": 2.81, "Sn–Sb": 2.83}, "neighbours": {"Zn": "4 Sb at 2.64 Å [tetrahedron]", "In": "4 Sb at 2.81 Å [tetrahedron]", "Sn": "4 Sb at 2.83 Å [tetrahedron, angles 107 to 114°]", "Sb": "1 Zn at 2.64 Å, 2 In at 2.81 Å and 1 Sn at 2.83 Å"}, "lowest_mixture_of_other_formulas": [{"formula": "InSb", "space_group": "F-43m", "share_of_atoms": 0.5, "formation_energy_eV_per_atom": -0.201, "structure_is_from": "the Materials Project"}, {"formula": "ZnSnSb2", "space_group": "I-42d", "share_of_atoms": 0.5, "formation_energy_eV_per_atom": -0.083, "structure_is_from": "the Materials Project"}], "energy_above_that_mixture_meV_per_atom": 5}, "structure": {"cell": {"a": 6.397, "c": 12.845}, "sites": [["Zn", "2a", 0, 0, 0], ["In", "4d", 0, 0.5, 0.25], ["Sn", "2b", 0, 0, 0.5], ["Sb", "8i", 0.2374, 0.2374, 0.1201]], "relaxed_in": "r²SCAN+rVV10", "before_relaxation": {"source": "a calculated one, made by putting other elements into a structure from the Materials Project or the Crystallography Open Database and relaxing it with the learned potential PET-OMat", "space_group": "I-42m", "cell": {"a": 6.531, "c": 13.019}, "sites": [["Zn", "2a", 0, 0, 0], ["In", "4d", 0, 0.5, 0.25], ["Sn", "2b", 0, 0, 0.5], ["Sb", "8i", 0.2377, 0.2377, 0.1202]]}}, "notes_on_the_results": {"notes": ["With a gap as narrow as this crystal's, r²SCAN+rVV10 can put the wrong valley lowest, as it does in Ge.", "The formation energy is relative to hcp Zn, fcc In, grey Sn and rhombohedral Sb.", "No moments survive from a start with parallel spins.", "The band gap is direct, at Γ.", "With spin–orbit coupling any gap is at most 0.03 eV.", "In r²SCAN+rVV10, a gap as narrow as this crystal's is often half the real one, or less."]}, "run_times": {"relaxation_and_ground_state": ["r²SCAN+rVV10 single point, 6 runs (8 atoms): from 5 s (75 k-points, light settings) to 40 s (32 k-points, spin-polarised) on 4 vCPUs (AMD EPYC), summing to 1.8 min.", "r²SCAN+rVV10 relaxation (8 atoms, 147 k-points, 5 steps): 35 s on 16 vCPUs (AMD EPYC).", "r²SCAN+rVV10 single point with band energies (8 atoms, 5×5×5 k-mesh, bands at 61 k-points): 14 s on 16 vCPUs (AMD EPYC).", "r²SCAN+rVV10 single point with band energies, 2 runs (8 atoms, 5×5×5 k-mesh, bands at 3 k-points): 17 s each on 4 vCPUs (AMD EPYC).", "r²SCAN+rVV10+SOC single point with band energies (8 atoms, 75 k-points, bands at 8 k-points): 27 s on 16 vCPUs (AMD EPYC).", "Together these used 30 vCPU-minutes."]}}